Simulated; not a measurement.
{"compound": "Al(C7H9O2)3", "formula": "C21H27AlO6", "g_per_mol": 402.4, "ligands_with_charges_guessed_from_their_bond_lengths": {"C7H9O2": "CC(=O)C1=C([O-])CCC1, bound by 2 O"}, "crystal": "The start is a measured structure (at 293 K, Perdih, 2012, doi:10.1107/S1600536812021848; COD 2234989). As it's used here, it's in P2_1/c and is made of molecules, with 4 C21H27AlO6 in a primitive cell.", "method": "Plane-wave PAW DFT in VASP 6.6.1, at 520 eV, without spin–orbit coupling. rev-vdW-DF2 relaxed the crystal, with its cell and in its starting symmetry unless a mode at Γ proved clearly unstable, and the free molecule. r²SCAN-D4, r²SCAN+rVV10 and, in all but the dearest crystals, PBE0-D4 are single points on those structures. The compound is taken to stay this crystal and to evaporate whole: melting, other crystal forms, the loss of a ligand and decomposition weren't calculated, so a value doesn't show that it can be sublimed. Each molecule is in a cube that keeps it over 9 Å from its images, with a dipole correction. The crystal's k-mesh is 2×1×1 for its energies, in a primitive cell of 8.2×14.9×15.4 Å, and repeats over at least 10.5 Å for its relaxation. PBE0's exact exchange is cut off at 7 Å in both phases. No larger or smaller molecule was tried in the vapour. Its vibrations weren't calculated, so it has no vapour pressure, and the crystal's stability is untested.", "known_errors": ["In a check against measurements, rev-vdW-DF2 met our marks for enthalpies and temperatures, but missed our mark for changes between like compounds. They're mostly halides, carbonyls, cyclopentadienyls and β-diketonates, with no amide or alkoxide. Some vibrations, single points and gases' shapes were redone after its first scores.", "On 69 measured crystals the enthalpy's mean error was 13% in rev-vdW-DF2, 13% in r²SCAN-D4, 19% in r²SCAN+rVV10 and 11% in PBE0-D4, with biases of +8%, +3%, +17% and +3%. Part of that is the measurements', as two of one compound differ by 13% on average, in the 39 that have several. In rev-vdW-DF2 the change between 92 like pairs was off by 14 kJ/mol (81% of its mean size), with the right sign in 40 of the 53 changes of 10 kJ/mol or more.", "On 29, the kelvins at which a measured pressure is reached were off by 8%, 12%, 8% and 12%, in that order of methods, and the pressures by a mean 1.0, 1.6, 1.0 and 1.7 powers of ten. For the 16 metal-organics, hypothetical packings included, log10 of the calculated pressure over the measured one averaged +1.2, +1.9, +0.1 and +2.4, and 9 M(acac)3's entropies of sublimation were 12 to 20% too high, which r²SCAN+rVV10's high enthalpies offset.", "Hypothetical packings were off by 24% in 25 enthalpies and 15% in 6 temperatures, in rev-vdW-DF2. The worst temperature, ZrBr4's, was off by -44%.", "A second DFT program, our DFT code, repeated 44 early crystals' static energies on the same structures. It differed by a mean 1.5% in r²SCAN+rVV10, but was always lower in rev-vdW-DF2: by 4 to 7% for compounds with carbon, and by up to 18% for halides.", "In small crystals, 680 eV (six tested) or finer grids (five) moved the static energies by 0.6% at most. Another 3 Å on the least vacuum and the mesh's least repeat (eleven) moved them by up to 0.3%, or 2% in SbI3. A larger cell for the vibrations moved six crystals' entropies by up to 1.6%, and their lowest optical modes by up to 7%, but in 39 whose first cell had forces of over 0.04 eV/Å it moved the entropy by up to 6%, and in 17 of those a low mode by 10 to 58%. ", "For a random 30 early molecules of over 35 atoms, a longer search of the gas's shapes, from another seed, gained at most 0.6 kJ/mol (0.3% of the static energy). "], "spin": {"net_unpaired_electrons": "0", "about": "No other spin of the crystal's own molecule was calculated."}, "sublimation": [{"change": "Al(C7H9O2)3, crystal → Al(C7H9O2)3, gas", "static_energy_kJ_per_mol": {"rev-vdW-DF2": 188.7, "r²SCAN-D4": 172.1, "r²SCAN+rVV10": 196.0, "PBE0-D4": 163.8, "range": "32.2 kJ/mol, 18% of their mean size"}, "enthalpy_at_298_K_kJ_per_mol_guessed_as_2RT_less": {"rev-vdW-DF2": 183.7, "r²SCAN-D4": 167.1, "r²SCAN+rVV10": 191.0, "PBE0-D4": 158.8, "range": "32.2 kJ/mol, 18% of their mean size"}}], "parts_of_the_first_static_energy_kJ_per_mol": {"parting_the_rigid_molecules_in_rev-vdW-DF2": 195.3, "their_relaxing_in_the_gas_in_rev-vdW-DF2": -6.6, "the_D4_term_of_r²SCAN-D4": 105.8, "the_D4_term_of_PBE0-D4": 178.5}, "in_rev-vdW-DF2": {"mean_bonds_Å": {"measured": {"Al–O": 1.888}, "relaxed_crystal": {"Al–O": 1.905}, "gas": {"Al–O": 1.902}}, "crystal": {"density_g_per_cm3": 1.429, "short_contacts_between_molecules_Å": {"C···H": 2.5, "O···H": 2.31, "H···H": 2.13}, "space_group": "P2_1/c", "hall_symbol": "-P 2ybc", "cell_Å_and_degrees": [8.16, 15.445, 14.863, 90.0, 92.819, 90.0], "fractional_sites": "Al 0.1390 0.6722 0.3395; O 0.1096 0.5505 0.3555; O 0.1677 0.7941 0.3243; O 0.0411 0.6638 0.2212; O 0.2348 0.6846 0.4578; O 0.9245 0.6887 0.3805; O 0.3536 0.6534 0.2976; C 0.1589 0.5012 0.4218; C 0.0582 0.8545 0.3235; C 0.1093 0.6517 0.1457; C 0.2759 0.6222 0.5114; C 0.8378 0.7574 0.3671; C 0.3877 0.6397 0.2154; C 0.2459 0.5333 0.4986; C 0.8917 0.8379 0.3360; C 0.2775 0.6356 0.1400; C 0.1228 0.4060 0.4125; C 0.1164 0.9460 0.3134; C 0.0018 0.6576 0.0613; C 0.3624 0.6381 0.6021; C 0.6610 0.7629 0.3918; C 0.5620 0.6296 0.1863; C 0.3131 0.4822 0.5791; C 0.7544 0.9036 0.3380; C 0.3678 0.6192 0.0553; C 0.4264 0.5480 0.6303; C 0.6000 0.8461 0.3442; C 0.5382 0.5877 0.0925; H 0.0089 0.3960 0.3711; H 0.1139 0.3744 0.4784; H 0.2224 0.3741 0.3768; H 0.2468 0.9465 0.2986; H 0.1014 0.9814 0.3772; H 0.0435 0.9817 0.2611; H 0.0013 0.5958 0.0238; H 0.0509 0.7071 0.0163; H 0.8759 0.6743 0.0778; H 0.2730 0.6643 0.6490; H 0.4588 0.6878 0.5974; H 0.6585 0.7684 0.4662; H 0.5889 0.7052 0.3724; H 0.6406 0.5930 0.2351; H 0.6175 0.6951 0.1825; H 0.3827 0.4244 0.5600; H 0.2135 0.4589 0.6207; H 0.7476 0.9473 0.2792; H 0.7699 0.9461 0.3981; H 0.3070 0.5704 0.0108; H 0.3767 0.6788 0.0144; H 0.4314 0.5382 0.7037; H 0.5519 0.5394 0.6081; H 0.4992 0.8773 0.3783; H 0.5517 0.8292 0.2758; H 0.6373 0.6030 0.0474; H 0.5356 0.5168 0.1003"}, "gas": {"Al(C7H9O2)3": {"search": "The learned potential OrbMol-v2 relaxed 16 shaken starts, with any groups turned, and no other isomer tried. DFT relaxed the shape that it has in the crystal's start, and the potential's lowest. They ended within 0.3 kJ/mol.", "ligand_atoms_at_bonding_distance": "Al has 6 O", "dipole_D": 0.57, "structure_Å": "Al 0.028 0.069 -0.048; O -1.569 -0.958 -0.172; O 1.666 1.025 0.077; O 0.834 -1.111 -1.306; O -0.748 1.290 1.183; O -0.581 1.130 -1.502; O 0.576 -1.002 1.430; C -2.659 -0.844 0.502; C 2.128 1.946 -0.693; C 1.413 -2.242 -1.106; C -1.902 1.155 1.718; C 0.118 2.013 -2.106; C 1.142 -2.144 1.336; C -2.858 0.156 1.465; C 1.422 2.441 -1.798; C 1.556 -2.810 0.169; C -3.745 -1.844 0.213; C 3.490 2.491 -0.358; C 1.946 -2.957 -2.318; C -2.438 2.144 2.728; C -0.420 2.792 -3.285; C 1.502 -2.963 2.556; C -4.101 0.400 2.290; C 1.853 3.533 -2.750; C 2.224 -4.119 0.522; C -3.611 1.390 3.377; C 0.845 3.398 -3.919; C 1.765 -4.365 1.981; H -3.442 -2.495 -0.616; H -4.688 -1.334 -0.041; H -3.947 -2.459 1.105; H 3.855 2.039 0.571; H 3.455 3.587 -0.250; H 4.201 2.275 -1.174; H 1.385 -3.892 -2.484; H 3.001 -3.240 -2.176; H 1.846 -2.317 -3.202; H -2.779 3.044 2.181; H -1.655 2.470 3.429; H -1.101 3.574 -2.899; H -1.011 2.152 -3.957; H 0.713 -2.918 3.321; H 2.413 -2.524 3.006; H -4.523 -0.517 2.733; H -4.906 0.856 1.681; H 2.895 3.432 -3.094; H 1.772 4.533 -2.279; H 1.941 -4.952 -0.142; H 3.328 -4.036 0.470; H -4.409 2.055 3.738; H -3.237 0.818 4.242; H 0.659 4.351 -4.434; H 1.249 2.691 -4.661; H 2.494 -4.944 2.565; H 0.821 -4.933 1.969"}}}, "run_times": ["r²SCAN single point on a molecule, to choose its spin, in VASP (55 atoms): 84 s on 16 vCPUs (AMD EPYC).", "rev-vdW-DF2 relaxation of a crystal and its cell in VASP (220 atoms): 1,489 s on 32 vCPUs (Intel Xeon).", "single points on a crystal, up to r²SCAN+rVV10, in VASP (220 atoms): 989 s on 32 vCPUs (Intel Xeon).", "single points on a crystal, up to PBE0, in VASP (220 atoms): 2,304 s on 32 vCPUs (AMD EPYC).", "rev-vdW-DF2 single point on a molecule in its crystal's shape, in VASP (55 atoms): 155 s on 16 vCPUs (AMD EPYC).", "a search of a molecule's shapes, with the learned potential OrbMol-v2 (55 atoms): 60 s on 8 vCPUs (Intel Xeon).", "rev-vdW-DF2 relaxation of a molecule in VASP, 2 runs (55 atoms): 1,581 to 2,529 s each on 16 vCPUs (AMD EPYC, Intel Xeon).", "single points on a molecule, up to r²SCAN+rVV10, in VASP (55 atoms): 561 s on 16 vCPUs (AMD EPYC).", "single points on a molecule, up to PBE0, in VASP (55 atoms): 971 s on 16 vCPUs (Intel Xeon)."]}